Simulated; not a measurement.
{"formula": "La2TiZnAs2O2", "space_group": "P-4m2", "property": "magnetic moments under pressure", "method": {"name": "r²SCAN, from cells of slightly less and more volume with the shape and atoms relaxed, at 0 K", "program": "dft", "known_error": "In our tests of r²SCAN on three strongly magnetic metals, the net moment's fall with pressure was within 12% of the measured one in two of them, but three times too small in YFe₂, and in 29 crystals whose d ln m/d ln V was 1 or more, another meta-GGA found no magnetic order in half, and typically differed by a factor of two in the rest."}, "caution": "The crystal's structure or ground state is in some doubt; see the notes after the results.", "structure": {"cell": {"a": 4.093, "c": 9.235}, "sites": [["La", "2g", 0, 0.5, 0.3687], ["Ti", "1a", 0, 0, 0], ["Zn", "1b", 0.5, 0.5, 0], ["As", "2g", 0, 0.5, 0.832], ["O", "1c", 0.5, 0.5, 0.5], ["O", "1d", 0, 0, 0.5]], "relaxed_in": "r²SCAN", "starting_structure": "a calculated one from the Open Quantum Materials Database"}, "values": {"log_moment_slope_with_log_volume": 10.3, "hydrostatic_bulk_modulus_GPa": 72.0}, "ground_state": {"method": "r²SCAN", "program": "dft", "energy_above_hull_meV_per_atom": 94, "magnetic_order": "antiferromagnetic"}, "notes_on_the_results": {"notes": ["With 2% less and more volume (steps of 0.02 in ln V), and the shape and atoms relaxed, in the same magnetic order, the pressure changes by +1.56 and −1.32 GPa, which is a bulk modulus of 72.0 GPa. Each 1% of volume changes a by 0.28% and c by 0.43%.", "The integral of the spin density's size, which is 0.13 μB per atom, changes by −18.98% when squeezed and by +22.31% when stretched, so d ln m/d ln V is 10.32.", "The remaining notes are on the crystal's structure and ground state.", "DFT often gives a metal weak moments that the real one lacks, so this one's may not be real.", "In its magnetic order, a distortion shifts atoms by up to 0.01 Å, which is averaged out in the structure that is given."]}, "run_times": {"this_property": ["r²SCAN relaxation in a fixed cell, 10 runs (16 atoms, 288 k-points, spin-polarised): from 72 s (4 steps) to 3.0 min (5 steps) on 16 vCPUs, summing to 20 min."]}}